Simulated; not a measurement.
{"material": "amorphous Bi₅₀Ta₅₀ oxide", "nominal_atomic_percent": {"Bi": 16.67, "O": 66.67, "Ta": 16.67}, "how_its_cells_were_made": "The learned potential PET-MAD-S 1.6 cooled 6 melts of about 102 atoms (starting temperature 4300 to 4500 K) at 96 to 99 K/ps, with its pressure corrected to DFT's, to 45% of their starting temperature, and then to 300 K in a few ps. VASP, in r²SCAN+rVV10 without spin, then relaxed each glass's atoms and volume at 0 K. Springs kept the hot anions from pairing. So fast a quench leaves more disorder than a real glass has, and the composition may really crystallise or unmix.", "cell": "Number 2 of 6. One cell's values scatter about the glass's.", "atoms_in_the_cell": {"Bi": 17, "O": 68, "Ta": 17}, "structure": {"method": "A learned potential's quench, last relaxed in r²SCAN+rVV10 by our DFT code.", "cubic_cell_side_angstrom": 11.669, "positions_angstrom": {"Bi": [[6.65, 6.76, 3.53], [9.07, 9.53, 4.16], [4.79, 6.27, 0.11], [3.03, 7.18, 8.43], [0.29, 9.4, 6.38], [1.85, 2.29, 8.6], [8.94, 0.54, 6.33], [9.04, 7.92, 8.17], [7.21, 1.49, 9.45], [3.47, 8.99, 3.71], [4.27, 0.76, 11.4], [7.76, 3.51, 3.78], [1.55, 2.65, 0.5], [2.46, 9.1, 11.18], [9.98, 4.64, 9.24], [8.36, 11.42, 0.99], [4.4, 5.17, 5.7]], "O": [[3.39, 3.19, 1.37], [8.04, 6.0, 8.21], [6.82, 8.42, 4.99], [2.35, 9.22, 8.7], [2.92, 6.89, 10.48], [3.69, 10.17, 1.16], [2.8, 2.36, 10.47], [9.58, 5.99, 0.54], [1.43, 0.14, 8.4], [6.69, 1.4, 7.27], [0.34, 4.32, 8.66], [6.12, 11.08, 0.24], [1.0, 7.95, 0.65], [10.76, 3.8, 11.28], [9.87, 0.09, 10.12], [4.11, 3.03, 4.99], [7.48, 9.12, 1.51], [10.36, 10.68, 5.54], [2.61, 4.89, 7.01], [11.12, 8.27, 4.21], [7.47, 0.87, 2.5], [9.74, 2.58, 9.08], [5.64, 6.61, 7.22], [1.16, 5.09, 1.34], [11.23, 6.24, 2.77], [3.4, 5.05, 3.4], [6.95, 6.51, 0.95], [1.02, 6.94, 7.82], [4.94, 0.26, 5.34], [9.89, 11.04, 2.61], [10.99, 10.01, 8.23], [0.73, 10.05, 2.59], [4.74, 7.96, 2.35], [4.73, 9.8, 7.29], [5.9, 3.93, 2.52], [10.76, 1.11, 0.9], [0.71, 5.94, 5.03], [10.51, 5.8, 6.79], [7.38, 3.62, 9.16], [5.18, 8.31, 11.36], [2.16, 10.48, 6.29], [1.62, 0.77, 1.48], [4.76, 1.32, 2.85], [0.31, 1.5, 10.11], [9.43, 7.91, 5.98], [8.35, 1.87, 11.49], [9.44, 2.06, 5.01], [7.27, 8.88, 7.68], [4.24, 7.84, 5.34], [6.56, 2.12, 4.79], [10.05, 8.43, 1.54], [8.79, 6.79, 3.64], [5.47, 5.66, 9.84], [5.41, 1.98, 10.19], [5.65, 10.32, 3.07], [1.03, 3.73, 3.6], [6.74, 5.06, 4.92], [1.9, 7.48, 3.14], [0.23, 3.33, 6.15], [8.47, 8.09, 10.56], [3.76, 1.13, 7.51], [0.06, 1.25, 3.84], [0.59, 10.32, 10.98], [5.38, 3.85, 7.22], [10.32, 3.53, 2.37], [3.74, 11.15, 9.76], [9.97, 4.59, 4.62], [7.68, 11.23, 4.98]], "Ta": [[11.62, 11.21, 9.55], [6.17, 0.29, 3.8], [11.11, 3.03, 4.52], [10.27, 6.53, 4.87], [5.81, 8.39, 6.55], [8.45, 7.62, 0.61], [10.13, 1.9, 10.9], [0.02, 0.17, 2.34], [10.86, 4.88, 1.31], [5.46, 9.51, 1.14], [5.13, 1.85, 6.34], [4.33, 3.14, 2.96], [0.13, 8.26, 2.23], [3.21, 10.81, 7.91], [6.43, 5.03, 8.42], [0.71, 5.23, 6.98], [1.59, 5.51, 3.23]]}}, "density": {"method": "The volume that VASP's r²SCAN+rVV10 gave after the learned potential's quench.", "known_error": "It was 4% from the measured density (root mean square) in 45 oxide glasses and dense films.", "g_per_cm3": 8.06}, "thermal_conductivity": {"method": "Calculated by the harmonic theory of Allen and Feldman, in r²SCAN+rVV10 without spin, by our plane-wave PAW DFT code. That relaxed the cell's atoms again at its volume, to 0.003 eV/Å, and found its force constants by perturbation theory, at 500 eV and Γ. They were interpolated to 4×4×4 wavevectors, with the long-ranged forces of the Born charges. A mode's diffusivity sums its couplings to the others by the heat flux, and we gave that sum's delta function a Gaussian's standard deviation of 0.92 meV, which is four spacings of the lower half of the modes. The modes have Bose–Einstein statistics, and the structure is frozen at every temperature. Anharmonicity, the long free paths of sound waves, any electrons' heat and a film's interfaces are left out.", "known_error": "It usually reads low, and it failed its check on films. For about 55 bulk oxide glasses at room temperature, it gave a median 0.8 of the measured value, and 0.65 to 1.1 for eight in ten. About a quarter of those were measured as diffusivities, which we multiplied by our own heat capacities. For 19 oxide and nitride films the median was 0.8 too, but that range was 0.5 to 1.6, and it predicted the changes between one laboratory's films no better than assuming none. In–Zn and In–Ga–Zn oxides read 0.45 to 0.75, and no oxide of Hf or Zr could be checked. Other temperatures are nearly unchecked, and the cold values can be much lower still, as Si₃N₄'s was at 100 K.", "cautions": ["Some of these results are doubtful; see the notes after them."], "at_300_k_w_per_m_k": 0.557, "along_x_y_and_z_at_300_k_w_per_m_k": [0.586, 0.56, 0.526], "by_temperature_w_per_m_k": {"100 K": 0.293, "150 K": 0.391, "200 K": 0.465, "250 K": 0.518, "300 K": 0.557, "400 K": 0.606, "500 K": 0.634, "600 K": 0.651}, "notes_on_the_results": {"cautions": ["In this cell, some interpolated modes away from Γ are imaginary, and are left out."]}}, "dielectric_response": {"method": "Perturbation theory in r²SCAN+rVV10 by our DFT code, on a shifted 2×2×2 mesh, with the ions' part from the harmonic modes at Γ. One soft mode can dominate that part in a cell.", "known_error": "These weren't themselves checked against measurements. In 356 oxide cells both constants were a median 2% above those of a method in VASP, whose static constant erred by about 25% against measured oxides. That one was 1.6 to 1.8 times too high for five of nine films with much La or Zr, and only 0.4 to 0.6 of the four highest measured constants, those of Nb₂O₅, SrTa₂O₆, LaLuO₃ and a bismuth borate.", "electronic_dielectric_constant": 4.67, "static_dielectric_constant": 27.0, "mean_born_charges_e": {"Bi": 4.23, "O": -2.58, "Ta": 6.1}}, "run_times": ["r²SCAN+rVV10 relaxation, perturbation theory with a field and Allen–Feldman sums in our DFT code (102 atoms): 756 s on 16 vCPUs (AMD EPYC)."]}